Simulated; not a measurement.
{"formula": "BaSr4Fe5O15", "space_group": "P4/mmm", "property": "electric field gradients and quadrupole couplings", "method": {"name": "r²SCAN+U (U = 2.5 eV on Fe)", "program": "dft", "known_error": "In our tests on 74 crystals, none a known magnet or with a U, 83 quadrupole couplings lay typically 10% from the measured ones, but small ones can be far off, and in four salts with nearly degenerate d orbitals Fe's Mössbauer splittings were mostly 1.6 to 3 times too large."}, "notes": ["The gradients are for atoms at rest. Vzz is the tensor's principal value of largest size. A coupling is the size of eQVzz/h, for the isotope's tabulated quadrupole moment Q (Stone, IAEA, INDC(NDS)-0833, 2021). A site's number counts its element's sites in the structure's order.", "The gradients are those of the magnetic state, whose order, uneven filling of the orbitals or slight distortion can give a site a gradient or an asymmetry that the structure's symmetry forbids. Where it makes a site's atoms differ, the largest is given. An NQR line leaves out the hyperfine field of that order, which would split it.", "The remaining notes are on the crystal's structure and ground state.", "r²SCAN+U can choose the wrong magnetic order, or give one to a crystal that really has none."], "caution": "Some of these results are doubtful; see the notes after them.", "values": {"sites": {"Ba": {"Vzz_1e21_V_per_m2": 1.45, "asymmetry": 0.0, "isotope": "137Ba", "quadrupole_coupling_size_MHz": 8.25, "highest_NQR_line_MHz": 4.12}, "Sr1": {"Vzz_1e21_V_per_m2": -0.16, "asymmetry": 0.0, "isotope": "87Sr", "quadrupole_coupling_size_MHz": 1.18, "highest_NQR_line_MHz": 0.197}, "Sr2": {"Vzz_1e21_V_per_m2": -0.11, "asymmetry": 0.0, "isotope": "87Sr", "quadrupole_coupling_size_MHz": 0.783, "highest_NQR_line_MHz": 0.13}, "Fe1": {"Vzz_1e21_V_per_m2": null}, "Fe2": {"Vzz_1e21_V_per_m2": null}, "Fe3": {"Vzz_1e21_V_per_m2": null}, "O1": {"Vzz_1e21_V_per_m2": 12.6, "asymmetry": 0.0, "Vzz_axis": "along c (towards a neighbouring Fe)", "isotope": "17O", "quadrupole_coupling_size_MHz": 7.79, "highest_NQR_line_MHz": 2.34}, "O2": {"Vzz_1e21_V_per_m2": 13.1, "asymmetry": 0.02, "Vzz_axis": "at right angles to c (towards a neighbouring Fe)", "isotope": "17O", "quadrupole_coupling_size_MHz": 8.09, "highest_NQR_line_MHz": 2.43}, "O3": {"Vzz_1e21_V_per_m2": 13.1, "asymmetry": 0.0, "Vzz_axis": "along c (towards a neighbouring Fe)", "isotope": "17O", "quadrupole_coupling_size_MHz": 8.08, "highest_NQR_line_MHz": 2.42}, "O4": {"Vzz_1e21_V_per_m2": 12.6, "asymmetry": 0.0, "Vzz_axis": "along c (towards a neighbouring Fe)", "isotope": "17O", "quadrupole_coupling_size_MHz": 7.81, "highest_NQR_line_MHz": 2.34}, "O5": {"Vzz_1e21_V_per_m2": 12.9, "asymmetry": 0.04, "Vzz_axis": "at right angles to c (towards a neighbouring Fe)", "isotope": "17O", "quadrupole_coupling_size_MHz": 7.99, "highest_NQR_line_MHz": 2.4}, "O6": {"Vzz_1e21_V_per_m2": 13.3, "asymmetry": 0.04, "Vzz_axis": "at right angles to c (towards a neighbouring Fe)", "isotope": "17O", "quadrupole_coupling_size_MHz": 8.22, "highest_NQR_line_MHz": 2.46}}}, "structure": {"cell": {"a": 3.871, "c": 19.375}, "sites": [["Ba", "1a", 0, 0, 0], ["Sr", "2g", 0, 0, 0.203], ["Sr", "2g", 0, 0, 0.401], ["Fe", "1d", 0.5, 0.5, 0.5], ["Fe", "2h", 0.5, 0.5, 0.1034], ["Fe", "2h", 0.5, 0.5, 0.302], ["O", "1c", 0.5, 0.5, 0], ["O", "2e", 0, 0.5, 0.5], ["O", "2h", 0.5, 0.5, 0.2038], ["O", "2h", 0.5, 0.5, 0.4011], ["O", "4i", 0, 0.5, 0.1057], ["O", "4i", 0, 0.5, 0.3025]], "relaxed_in": "r²SCAN+U (U = 2.5 eV on Fe)", "starting_structure": "a calculated one from the Materials Project"}, "ground_state": {"method": "r²SCAN+U", "program": "dft", "energy_above_hull_meV_per_atom": 11, "magnetic_order": "ferromagnetic"}, "notes_on_the_results": {"notes": ["In 10²¹ V/m², Vzz comes out as −1.13 (asymmetry 0.00) at Fe1, +0.93 (asymmetry 0.00) at Fe2 and −1.27 (asymmetry 0.00) at Fe3. That isn't given as a value, since it changes much with the k-points.", "By Löwdin's projections, O2's p orbital along the axis of Vzz holds 1.48 electrons, and the two across it 1.76 each on average; O3's p orbital along the axis of Vzz holds 1.47 electrons, and the two across it 1.76 each on average; O6's p orbital along the axis of Vzz holds 1.47 electrons, and the two across it 1.76 each on average. These counts move charge from anions to cations, so they compare only between sites with like neighbours, and to about 0.03 electron. In our tests such counts followed large changes of a gradient, but not always those of about 10%.", "At Ba, Sr1 and Sr2, a coarser mesh of k-points may change the gradient by up to a quarter, or by 0.04 × 10²¹ V/m² where it is small.", "The remaining notes are on the crystal's structure and ground state.", "The Fe ions lie on a symmetry axis and, by a rough count from the net moment, may have their d level partly filled, and no run started from a Jahn–Teller distortion that alternates from ion to ion. So r²SCAN+U could have missed a gap that needs such a distortion, or an order of the orbitals or charges.", "The electrons with a U may settle in several states, and this is the lowest that a search found in this cell.", "The crystal comes out as a metal with its U, which suits insulators: a U favours moments, and an order of charges or orbitals that would open a gap can be missed."]}, "run_times": {"this_property": ["r²SCAN+U single point with electric field gradients, 2 runs (25 atoms, spin-polarised): 36 s (256 k-points) and 40 s (507 k-points) on 16 vCPUs (AMD EPYC).", "r²SCAN+U single point (25 atoms, 324 k-points, spin-polarised): 44 s on 16 vCPUs (AMD EPYC).", "Together these used 32 vCPU-minutes."]}}